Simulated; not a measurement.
{"formula": "ScGaS3", "space_group": "Pnma", "property": "dielectric response", "method": {"name": "r²SCAN perturbation theory, at 0 K", "program": "dft", "known_error": "In our tests against measurements, in r²SCAN, electronic permittivities over 5, in transition metals' compounds, were typically 16% too high (12 crystals), and static ones under 20 in those compounds were 13% off (10, mostly measured at room temperature)."}, "notes": ["The indices and the reflectance, at normal incidence, hold well below the gap and above the vibrations, and the polarisability is by Clausius and Mossotti's relation. A single permittivity is a mean over directions, and the single index and the reflectance follow from the mean electronic permittivity. The principal indices are listed lowest first, and the birefringence is their spread.", "Tensors have x along a and y in the plane of a and b, and a Born tensor is that of the atom at its site's listed position, with a row for each direction of the field. An element's sites are numbered in the structure's order.", "The listed frequencies are harmonic, at Γ and transverse, with each degenerate set given once. Stability away from Γ wasn't calculated.", "The remaining notes are on the crystal's structure and ground state.", "The gap in r²SCAN is typically 20 to 30% too narrow, by our tests."], "caution": "Some of these results are doubtful; see the notes after them.", "structure": {"cell": {"a": 10.079, "b": 3.709, "c": 12.347}, "sites": [["Sc", "4c", 0.103, 0.25, 0.1149], ["Ga", "4c", 0.2689, 0.25, 0.7997], ["S", "4c", 0.0817, 0.25, 0.9017], ["S", "4c", 0.0995, 0.25, 0.3269], ["S", "4c", 0.2278, 0.25, 0.6181]], "relaxed_in": "r²SCAN", "starting_structure": "a guess, made by putting other elements into another crystal's structure, and relaxing or resizing it with learned potentials"}, "values": {"static_permittivity": 10.1, "electronic_permittivity": 5.45, "ionic_permittivity": 4.68, "refractive_index": 2.33, "principal_refractive_indices": [2.255, 2.269, 2.472], "birefringence": 0.217, "reflectance_below_the_gap": 0.16, "electronic_polarisability_Å3_per_formula_unit": 16.5, "static_permittivity_tensor": [[7.94, 0, 0], [0, 12.9, 0], [0, 0, 9.51]], "electronic_permittivity_tensor": [[5.08, 0, 0], [0, 6.11, 0], [0, 0, 5.15]], "born_charges_e": [{"site": "Sc", "mean": 3.39, "tensor": [[2.55, 0, 0.99], [0, 4.38, 0], [0.9, 0, 3.23]]}, {"site": "Ga", "mean": 2.44, "tensor": [[2.28, 0, -1.3], [0, 2.8, 0], [-1.15, 0, 2.24]]}, {"site": "S1", "mean": -2.29, "tensor": [[-2.43, 0, 0.37], [0, -2.08, 0], [0.46, 0, -2.37]]}, {"site": "S2", "mean": -1.66, "tensor": [[-0.99, 0, -0.68], [0, -2.43, 0], [-0.38, 0, -1.56]]}, {"site": "S3", "mean": -1.87, "tensor": [[-1.4, 0, 0.54], [0, -2.67, 0], [0.46, 0, -1.54]]}], "infrared_active_frequencies_cm-1": [71, 75, 118, 124, 132, 176, 196, 207, 233, 249, 261, 264, 268, 292, 300, 312, 326, 333, 369, 370, 389, 393], "permittivity_that_each_adds": [0.08, 0.0, 0.0, 0.0, 0.02, 0.0, 0.04, 0.35, 0.39, 0.39, 1.65, 0.6, 0.07, 0.29, 0.29, 0.27, 0.02, 0.0, 0.01, 0.01, 0.14, 0.04], "other_optical_frequencies_cm-1": [31, 52, 58, 66, 71, 86, 88, 106, 119, 122, 127, 144, 191, 200, 204, 208, 211, 231, 231, 245, 247, 261, 262, 262, 296, 311, 311, 312, 330, 335, 345, 365, 379, 392, 403], "highest_polar_longitudinal_frequency_cm-1": 415}, "ground_state": {"method": "r²SCAN", "program": "dft", "energy_above_hull_meV_per_atom": 3, "magnetic_order": "none"}, "notes_on_the_results": {"notes": ["The k-mesh may be coarse for the vibrations. It wasn't refined further, since a small error in their forces would change the static permittivity by under 4%.", "Of the 4.68 that the ions add to the mean permittivity, 1.65 comes from the vibration at 261 cm⁻¹ (kinetic energy 57% S and 41% Sc), 0.60 from that at 264 cm⁻¹ (72% S and 26% Sc) and 0.39 from that at 233 cm⁻¹ (76% S, 13% Sc and 10% Ga). The lowest vibration that adds 0.1 or more is at 207 cm⁻¹ (89% S and 11% Sc), and adds 0.35. The polar vibrations' mean frequency, weighted by what each adds and taken over inverse squares, is 258 cm⁻¹. That leaves out those under 132 cm⁻¹, which together add only 0.09.", "The lowest optical vibration's kinetic energy is 44% Ga, 41% S and 15% Sc, and the highest one's 77% S and 20% Ga.", "The structure's symmetry forbids piezoelectricity."]}, "run_times": {"this_property": ["r²SCAN DFPT Γ-point phonons, permittivity and Born charges with their ground state (20 atoms, 40 k-points, further k-points of its own for the field's response): 81 s on 16 vCPUs (AMD EPYC)."]}}